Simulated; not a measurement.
{"formula": "CeAm2N3", "space_group": "Immm", "property": "electric field gradients and quadrupole couplings", "method": {"name": "r²SCAN", "program": "dft", "known_error": "In our tests on 74 crystals, none a known magnet or with a U, 83 quadrupole couplings lay typically 10% from the measured ones, but small ones can be far off, and in four salts with nearly degenerate d orbitals Fe's Mössbauer splittings were mostly 1.6 to 3 times too large."}, "notes": ["The gradients are for atoms at rest. Vzz is the tensor's principal value of largest size. A coupling is the size of eQVzz/h, for the isotope's tabulated quadrupole moment Q (Stone, IAEA, INDC(NDS)-0833, 2021). A site's number counts its element's sites in the structure's order.", "Spin–orbit coupling is left out, which can move the gradients at and beside Ce and Am. In our tests it moved some heavy elements' by next to nothing, and Bi's in Bi₂Se₃ by over half.", "The gradients are those of the magnetic state, whose order, uneven filling of the orbitals or slight distortion can give a site a gradient or an asymmetry that the structure's symmetry forbids. Where it makes a site's atoms differ, the largest is given. An NQR line leaves out the hyperfine field of that order, which would split it.", "The remaining notes are on the crystal's structure and ground state.", "Nearly all the compounds of Am from which the hull is built are copies of like elements' compounds, so a missing competing phase is likelier than usual.", "r²SCAN leaves the 4f electron of trivalent Ce at the Fermi level, which can make an insulator a metal. A partly filled 4f shell has several states in r²SCAN, and a calculation can end in one that is up to 0.1 eV per atom above the lowest.", "A partly filled 5f shell has several states in r²SCAN, and a calculation can end in one that is up to 0.1 eV per atom above the lowest, with another gap and another ranking of the magnetic orders. In our tests, r²SCAN's volumes for metals with moments on americium ran from 4 to 15% too large. In our tests against measurement, r²SCAN bound trivalent americium too weakly, by about 0.8 eV for each Am atom, and tetravalent by 0.4. So it can make americium divalent where it really isn't.", "The ground state's moments on americium are the spins alone, without the orbital moments that spin–orbit coupling brings. In trivalent americium, the usual kind, the orbital moment cancels the spin, so americium may really have no moment.", "DFT can miss strong correlation in the 5f bands of americium, so the real states at the Fermi level may be quite different.", "r²SCAN can give a metal moments that are too large, or that the real one lacks, and can choose the wrong order."], "caution": "The crystal's structure or ground state is in some doubt; see the notes after the results.", "values": {"sites": {"Ce": {"Vzz_1e21_V_per_m2": null}, "Am": {"Vzz_1e21_V_per_m2": null}, "N1": {"Vzz_1e21_V_per_m2": -0.66, "asymmetry": 0.14, "Vzz_axis": "along b (towards a neighbouring Ce)", "isotope": "14N", "quadrupole_coupling_size_MHz": 0.326, "highest_NQR_line_MHz": 0.256}, "N2": {"Vzz_1e21_V_per_m2": -0.13, "asymmetry": 0.75, "Vzz_axis": "along a", "isotope": "14N", "quadrupole_coupling_size_MHz": 0.066, "highest_NQR_line_MHz": 0.062}}}, "structure": {"cell": {"a": 3.568, "b": 5.035, "c": 10.658}, "sites": [["Ce", "2a", 0, 0, 0], ["Am", "4i", 0, 0, 0.3321], ["N", "2d", 0.5, 0, 0.5], ["N", "4j", 0.5, 0, 0.1624]], "relaxed_in": "r²SCAN", "starting_structure": "a guess, made by putting other elements into another crystal's structure, with its cell estimated from like compounds, by learned potentials and a fit to DFT's volumes"}, "ground_state": {"method": "r²SCAN", "program": "dft", "energy_above_hull_meV_per_atom": 8, "magnetic_order": "ferromagnetic"}, "notes_on_the_results": {"notes": ["In 10²¹ V/m², Vzz comes out as −2.24 (asymmetry 0.75) at Ce and −3.94 (asymmetry 0.22) at Am. That isn't given as a value, since the f shell may be partly filled, and this calculation can't be relied on for which of its orbitals are filled.", "By Löwdin's projections, N1's p orbital along the axis of Vzz holds 1.34 electrons, and the two across it 1.34 each on average; N2's p orbital along the axis of Vzz holds 1.34 electrons, and the two across it 1.34 each on average. These counts move charge from anions to cations, so they compare only between sites with like neighbours, and to about 0.03 electron. In our tests an imbalance of under 0.2 electron followed the gradient poorly.", "The remaining notes are on the crystal's structure and ground state.", "Spin–orbit coupling takes the ground state's density of states at the Fermi level from 0.89 to 1.21 per eV per atom. So large a change may come from a sharp peak, and is then unreliable."]}, "run_times": {"this_property": ["r²SCAN single point with electric field gradients, 2 runs (6 atoms, spin-polarised): 67 s (1,944 k-points) and 3.5 min (4,096 k-points) on 16 vCPUs (Intel Xeon).", "r²SCAN single point (6 atoms, 960 k-points, spin-polarised): 3.0 min on 4 vCPUs (Intel Xeon).", "Together these used 86 vCPU-minutes."]}}